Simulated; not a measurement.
{"formula": "LuPO4", "space_group": "I4_1/amd", "property": "Bader charges", "method": {"name": "r²SCAN, with Bader's analysis of the density", "program": "our DFT code", "known_error": "In our tests on over 100 crystals, our DFT code's and VASP's mean charges of an element differed by 0.01 e in the median, and by about 0.3 e at most, in perchlorates, where our DFT code's match a calculation with all the electrons."}, "notes": ["A Bader charge is not an oxidation state: in a salt it's usually smaller, and in an alloy it also counts how the atoms share the space.", "Our own script averages the atoms' charges, and gives any maximum of the density on a bond between two like atoms of a non-metal or metalloid to those atoms.", "The remaining notes are on the crystal's structure and ground state.", "The gap in r²SCAN is typically 20 to 30% too narrow, by our tests."], "structure": {"origin_choice": 2, "cell": {"a": 6.796, "c": 5.955}, "sites": [["Lu", "4a", 0, 0.75, 0.125], ["P", "4b", 0, 0.25, 0.375], ["O", "16h", 0, 0.0733, 0.213]], "relaxed_in": "r²SCAN", "starting_structure": "a measured one from the Crystallography Open Database"}, "values": {"mean_charges_e": {"Lu": 2.31, "P": 3.89, "O": -1.55}, "mean_basin_volumes_Å3": {"Lu": 11.2, "P": 2.7, "O": 13.7}}, "ground_state": {"method": "r²SCAN", "program": "our DFT code", "energy_above_hull_meV_per_atom": 0, "magnetic_order": "none"}, "run_times": {"this_property": ["Our DFT code, r²SCAN single point with Bader charges (12 atoms, 256 k-points): 15 s on 4 vCPUs (AMD EPYC)."]}}